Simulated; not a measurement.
{"formula": "CaWO4", "space_group": "I4_1/a", "property": "the elastic constants, and the bulk, shear and Young's moduli", "method": {"name": "small strains, starting from the crystal as relaxed in vdW-DF-cx", "program": "VASP 6.6.1", "run_in": "vdW-DF-cx", "as_run": ["VASP strained the relaxed crystal, in vdW-DF-cx."], "in_general": "The cell is strained slightly along each independent direction, its atoms are relaxed, and the elastic constants are read from the stresses, in the ground state's own method and magnetic order. The moduli are Hill's means for a dense polycrystal at 0 K. They say how a perfect crystal gives at first, and nothing of when it yields or breaks. Our DFT code, VASP or ABINIT gives the forces and stresses, and our own scripts fit the constants to them. Outside our DFT code they also relax the atoms, and they correct VASP's stress for its cutoff."}, "notes": ["VASP strained the relaxed crystal, in vdW-DF-cx."], "values": {"bulk_modulus_in_GPa": 81, "shear_modulus_in_GPa": 34, "Young's_modulus_in_GPa": 89}, "structure": {"origin_choice": 2, "cell": {"a": 5.231, "c": 11.291}, "sites": [["Ca", "4a", 0, 0.25, 0.125], ["W", "4b", 0, 0.25, 0.625], ["O", "16f", 0.156, 0.0076, 0.7118]], "relaxed_in": "vdW-DF-cx", "starting_structure": "a measured one from the Crystallography Open Database"}, "notes_on_the_results": {"notes": ["Elastic constants in GPa (atoms relaxed under strains of about 1%, x along a and y in the plane of a and b): C₁₁ = 146, C₁₂ = 67.1, C₁₃ = 44.8, C₃₃ = 129, C₄₄ = 31.5, C₆₆ = 36.5, C₁₆ = −22.0.", "A polycrystal, by Hill's mean: bulk modulus 80.9 GPa, shear modulus 33.9 GPa, Young's modulus 89.3 GPa, Poisson's ratio 0.32."]}, "run_times": {"this_calculation": ["The learned potential PET-OMat, finite-difference Hessian to precondition DFT's relaxation, 5 runs (12 atoms): 8 to 13 s each on 4 vCPUs (AMD EPYC), summing to 49 s.", "VASP, vdW-DF-cx relaxation in a fixed cell for the elastic constants, 5 runs (12 atoms, 128 k-points): from 79 s (2 steps) to 11 min (5 steps) on 16 vCPUs, summing to 31 min.", "Together these used 8.3 vCPU-hours."]}}